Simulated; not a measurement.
{"formula": "ZnNiPt2O6", "space_group": "Cmmm", "property": "electronic permittivity and Born charges", "method": {"name": "HSE06 perturbation theory, with the ions held, on the structure from r²SCAN+U (U = 2.4 eV on Ni)", "program": "dft", "known_error": "In our tests of HSE06 on 19 crystals without moments, the electronic permittivity was typically 2% from the measured one, and at worst 35% too low."}, "notes": ["The indices and the reflectance, at normal incidence, hold well below the gap and above the vibrations, and the polarisability is by Clausius and Mossotti's relation. A single permittivity is a mean over directions, and the single index and the reflectance follow from the mean electronic permittivity. The principal indices are listed lowest first, and the birefringence is their spread.", "Tensors have x along a and y in the plane of a and b, and a Born tensor is that of the atom at its site's listed position, with a row for each direction of the field. An element's sites are numbered in the structure's order.", "The structure's stability wasn't tested in HSE06.", "The values leave out spin–orbit coupling.", "The remaining notes are on the crystal's structure and ground state.", "In a compound of low-spin Fe, Co or Ni without moments, the gap in r²SCAN+U can be too wide as well as too narrow."], "caution": "Some of these results are doubtful; see the notes after them.", "values": {"electronic_permittivity": 6.63, "refractive_index": 2.57, "principal_refractive_indices": [2.494, 2.554, 2.671], "birefringence": 0.177, "reflectance_below_the_gap": 0.194, "electronic_polarisability_Å3_per_formula_unit": 16.5, "electronic_permittivity_tensor": [[6.52, 0, 0], [0, 6.22, 0], [0, 0, 7.13]], "born_charges_e": [{"site": "Zn", "mean": 2.49, "tensor": [[1.97, 0, 0], [0, 3.26, 0], [0, 0, 2.24]]}, {"site": "Ni", "mean": 1.32, "tensor": [[2.1, 0, 0], [0, 2.56, 0], [0, 0, -0.71]]}, {"site": "Pt", "mean": 2.98, "tensor": [[2.65, 1.4, 0], [0.79, 1.64, 0], [0, 0, 4.66]]}, {"site": "O1", "mean": -1.71, "tensor": [[-2.85, 0, 0], [0, -1.37, 0], [0, 0, -0.92]]}, {"site": "O2", "mean": -1.59, "tensor": [[-0.92, 0.51, 0], [0.65, -1.59, 0], [0, 0, -2.25]]}]}, "structure": {"cell": {"a": 6.932, "b": 9.758, "c": 3.136}, "sites": [["Zn", "2a", 0, 0, 0], ["Ni", "2b", 0.5, 0, 0], ["Pt", "4f", 0.25, 0.25, 0.5], ["O", "4j", 0, 0.1448, 0.5], ["O", "8p", 0.1971, 0.3739, 0]], "relaxed_in": "r²SCAN+U (U = 2.4 eV on Ni)", "starting_structure": "a calculated one, made by putting other elements into a structure from the Materials Project or the Crystallography Open Database and relaxing it with the learned potential PET-OMat"}, "ground_state": {"method": "r²SCAN+U", "program": "dft", "energy_above_hull_meV_per_atom": 51, "magnetic_order": "none"}, "notes_on_the_results": {"notes": ["Where the gap without exact exchange is narrow or closed, as it is here, HSE06's electronic permittivity can be far off."]}, "run_times": {"this_property": ["HSE06 single point (10 atoms, 54 k-points): 10 s on 16 vCPUs (AMD EPYC).", "HSE06 DFPT permittivity and Born charges with their ground state (10 atoms, 54 k-points, further k-points of its own for the field's response): 43 s on 16 vCPUs (AMD EPYC).", "Together these used 14 vCPU-minutes."]}}